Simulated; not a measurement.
{"title": "Diffusion of Zn through Os, by vacancies", "series": ["Guests in Os, on the host's site", "Zn in elemental metals, on the host's site"], "method": "Plane-wave PAW DFT in our DFT code, in a neutral periodic cell of the ideal crystal, of fixed size, at 0 K, with no zero-point energy or spin–orbit coupling. The learned potential PET-OMat-S 1.0 proposed starting structures, and gives none of the values. r²SCAN relaxed them with quicker settings: a 3×3×2 k-mesh, a smearing of 0.2 eV, coarser grids, larger cores for a host's late metals, and plane waves that fade out around 390 eV. r²SCAN's energies are single points at those structures, on a 6×6×5 mesh (interpolated from a coarser one) with that cutoff at 570 eV and a search for lower electronic and magnetic states, and are extrapolated from a smearing of 0.1 eV to none. PBEsol, RPBE and optB86b-vdW gave single points on the coarse mesh, with spin only where r²SCAN has moments and with those structures stretched to each one's own lattice, and take r²SCAN's correction for the mesh.", "search": "The potential found 7 forms and tried 28 paths between them. r²SCAN then made 8 relaxations, screened the saddles that could matter by single points, and made 7 climbing-image elastic bands, from bent starts. No saddle's vibrations were calculated. The search allows one vacancy, within 4.9 Å of the guest, and at most one host atom on a wrong site, so it leaves out clusters of vacancies. This is diffusion through the perfect lattice, while in a real film grain boundaries are often much faster.", "definitions": "The migration barrier is the highest saddle of the lowest path found on which the guest can travel without end, over the defect's lowest form. The pair has to travel as a whole, so the vacancy must also get round the guest, or leave it and come back. A binding energy is positive where the two attract. The activation energies are the highest saddle over the lone guest on its site, with and without the cost of making the vacancy, and hold at low temperature while few guests are paired. But where a vacancy costs less than the binding energy, most guests on these sites are paired in equilibrium, so the one with equilibrium vacancies counts from the pair, and equals the migration barrier. Clusters aren't allowed for. A guest that prefers another sort of site has to pay that difference too. A removed host atom joins the host. A relaxation volume is by how much the defect would swell the crystal at a fixed shape (which the bulk modulus also assumes), and directions are on the conventional cell's three axes.", "known_errors": "Against measurements, the main method's activation energies were 7% off on average (0.23 eV, and at worst 32% too low, for Pt in Pt) for self-diffusion in 9 metals, and 6% off on average (0.22 eV, and at worst 17% too high, for Al in Zr) for 14 solutes in Ni, W, Ti and Zr. Differences between guests in one host were off by 0.28 eV, which is 74% of their mean size, and 10 of the 11 over 0.3 eV had the right sign. That misses our mark for the differences. The barrier wasn't checked apart from the other terms. In tests, a final mesh 1.6 times as dense moved 9 barriers by 0.01 eV on average (0.4% of their size, and 0.03 eV at most), and 21 vacancies' formation energies by 0.03 eV on average (1.4% of their size, and 0.13 eV at most). Cells of twice the size moved 14 barriers by 0.09 eV on average (3.0% of their size, and 0.39 eV at most), and 12 vacancies' formation energies by 0.07 eV on average (2.3% of their size, and 0.29 eV at most). VASP in our DFT code's place moved 7 barriers by 0.01 eV on average (0.3% of their size, and 0.02 eV at most), and 4 vacancies' formation energies by 0.01 eV on average (0.3% of their size, and 0.02 eV at most). The search can miss a lower path or form. Of 53 routes that a test searched again, twice as hard and with other potentials, 4 ended with a saddle or a resting form over 0.1 eV lower, and 2 with one that much higher, by up to 23% of the barrier. Binding energies are less sure in proportion. The denser mesh moved 7 of them by 0.03 eV on average (9% of their size, and 0.06 eV at most), and the larger cells moved 10 by 0.04 eV (10%, and 0.14 eV at most).", "host": {"name": "Os", "structure": "hexagonal close-packed", "space_group": "P6_3/mmc (194)", "r²SCAN lattice constants, Å": [2.738, 2.738, 4.318], "r²SCAN bulk modulus, GPa": 427, "supercell": "96 sites, at least 10.95 Å from their images"}, "values": {"migration barrier, eV": {"r²SCAN": 3.02, "PBEsol": 3.05, "RPBE": 2.86, "optB86b-vdW": 2.91}, "vacancy's formation energy, eV": {"r²SCAN": 3.27, "PBEsol": 3.48, "RPBE": 3.08, "optB86b-vdW": 3.31}, "activation energy with equilibrium vacancies, eV": {"r²SCAN": 5.85, "PBEsol": 6.09, "RPBE": 5.52, "optB86b-vdW": 5.8}, "binding energy of the lowest pair, eV": {"r²SCAN": 0.44, "PBEsol": 0.44, "RPBE": 0.41, "optB86b-vdW": 0.41}, "activation energy at a fixed concentration of vacancies, eV": {"r²SCAN": 2.58, "PBEsol": 2.61, "RPBE": 2.45, "optB86b-vdW": 2.5}, "r²SCAN binding energy of a pair 4.32 Å apart, partly with the quicker settings, eV": 0.01, "the path's highest hop that moves the guest": {"in which": "the guest moves 2.59 Å", "its top over the lowest pair, eV": {"r²SCAN": 0.94, "PBEsol": 0.99, "RPBE": 0.89, "optB86b-vdW": 0.92}}, "directions": "That barrier is for travel within the (0 0 1) plane or any equivalent. A vacancy that goes further than 4.9 Å from the guest wasn't tried, and might open more directions at that barrier.", "migration barrier in all three dimensions (an upper bound), eV": {"r²SCAN": 3.1, "PBEsol": 3.14, "RPBE": 2.93, "optB86b-vdW": 2.97}, "agreement": "r²SCAN, PBEsol, RPBE and optB86b-vdW put the migration barrier from 2.86 to 3.05 eV, a spread of 6% of r²SCAN's value."}, "rates": {"about": "Each is log₁₀ of a rate in s⁻¹, as ν exp(−E/kT) with that functional's energy. ν is 3.1 THz, the frequency in a sine-shaped well of the limiting hop's r²SCAN height, length and mass. That leaves out the entropy and the number of equivalent hops, which can add two or more decades, and an error of 0.1 eV is 0.75 decades at 400 °C.", "one pair's passages over the highest saddle": {"100 °C": {"r²SCAN": -28.2, "PBEsol": -28.7, "RPBE": -26.1, "optB86b-vdW": -26.8}, "400 °C": {"r²SCAN": -10.1, "PBEsol": -10.4, "RPBE": -8.9, "optB86b-vdW": -9.3}, "800 °C": {"r²SCAN": -1.7, "PBEsol": -1.8, "RPBE": -0.9, "optB86b-vdW": -1.2}}, "one guest atom's, with equilibrium vacancies": {"100 °C": {"r²SCAN": -66.6, "PBEsol": -69.8, "RPBE": -62.1, "optB86b-vdW": -65.9}, "400 °C": {"r²SCAN": -31.3, "PBEsol": -33.1, "RPBE": -28.8, "optB86b-vdW": -30.9}, "800 °C": {"r²SCAN": -15.0, "PBEsol": -16.1, "RPBE": -13.4, "optB86b-vdW": -14.8}}}, "the lowest form, in r²SCAN": {"form": "The guest is on a site of Os, 0.09 Å from its centre. Empty site: Os (2.6 Å from the guest).", "guest's nearest atoms' distances, Å": {"Os": [2.66, 2.66, 2.69, 2.69, 2.73, 2.74, 2.74, 2.76, 2.76, 2.81, 2.81]}, "guest's Bader charge, e": 0.46, "guest's Bader volume, Å³": 10.7, "guest's moment, μB": 0.0, "relaxation volume, Å³": -4.0, "atoms around the guest (x y z from it, Å)": "Os -1.41 -0.75 2.12; Os -0.05 1.59 2.12; Os 1.35 -2.33 -0.07; Os 2.69 0.00 -0.07; Os 1.32 -0.76 -2.26; Os -1.41 -2.35 -0.05; Os 1.33 2.40 -0.05; Os -1.41 -0.75 -2.25; Os -0.05 1.60 -2.25; Os -1.43 2.41 -0.07; Os -2.81 0.03 -0.07"}, "the highest saddle, in r²SCAN": {"on a hop in which": "an atom of Os moves 2.77 Å", "that atom's nearest atoms' distances, Å": {"Os": [2.41, 2.45, 2.45, 2.86, 2.86, 2.86, 2.86], "Zn": [2.61]}, "guest's nearest atoms' distances, Å": {"Os": [2.61, 2.67, 2.67, 2.67, 2.67, 2.71, 2.71, 2.75, 2.75, 2.78, 2.78]}, "guest's Bader charge, e": 0.41, "guest's Bader volume, Å³": 10.4, "guest's moment, μB": 0.0, "relaxation volume, Å³": -1.2, "atoms around the guest (x y z from it, Å)": "Os 2.26 -1.31 0.00; Os 0.08 1.54 -2.18; Os -1.29 -0.84 -2.18; Os 0.08 1.54 2.19; Os -1.29 -0.84 2.19; Os -1.32 2.37 0.00; Os -2.71 -0.04 0.00; Os 1.48 2.32 0.00; Os -1.27 -2.44 0.00; Os 1.41 -0.82 -2.25; Os 1.41 -0.82 2.25"}, "path": {"about": "Energies here are r²SCAN's with the quicker settings, over form A, which is the lowest with the final ones. These hops can be repeated without end, and each round advances the guest by 2.37 Å along [2 1 0] on average.", "forms": {"A": {"energy, eV": 0.0, "form": "The guest is on a site of Os, 0.09 Å from its centre. Empty site: Os (2.6 Å from the guest)."}, "B": {"energy, eV": 0.12, "form": "The guest is on a site of Os, 0.08 Å from its centre. Empty site: Os (2.7 Å from the guest)."}}, "hops": [{"from": "B", "to": "B", "in which": "an atom of Os moves 2.77 Å", "top, eV": 3.06}, {"from": "B", "to": "B", "in which": "an atom of Os moves 2.77 Å", "top, eV": 3.05}, {"from": "B", "to": "B", "in which": "the guest moves 2.59 Å", "top, eV": 0.96}]}, "run_times": ["r²SCAN relaxation of the perfect supercell, in our DFT code (96 atoms): 90 s on 16 vCPUs (AMD EPYC).", "r²SCAN single points at the full cutoff, on the fine mesh with a search for lower electronic states, and on the coarse mesh, in our DFT code, 2 runs (95 to 96 atoms): 1,422 to 1,762 s each on 16 vCPUs (AMD EPYC).", "single points in PBEsol, RPBE, optB86b-vdW, in our DFT code, 2 runs (95 to 96 atoms): 238 to 382 s each on 8 vCPUs (AMD EPYC).", "relaxations of a reference crystal or molecule in each functional, in our DFT code, 4 runs (2 atoms): 12 to 20 s each on 8 vCPUs (AMD EPYC, Intel Xeon).", "a search for forms and paths with the learned potential PET-OMat-S 1.0, which only proposes structures (95 atoms): 211 s on 8 vCPUs (AMD EPYC).", "a stretch of the search for the lowest path, which is many r²SCAN relaxations and elastic bands, in our DFT code (95 atoms): 163 s on one H100.", "r²SCAN single points at the full cutoff, on the fine mesh with a search for lower electronic states, and on the coarse mesh, in our DFT code, 7 runs (95 to 96 atoms): 40 to 57 s each on one H100.", "single points in PBEsol, RPBE, optB86b-vdW, in our DFT code, 2 runs (95 to 96 atoms): 16 to 102 s each on one H100.", "a search for single sites' forms with the learned potential PET-OMat-S 1.0, which only proposes structures, 2 runs (95 to 96 atoms): 73 to 122 s each on 4 vCPUs (AMD EPYC).", "r²SCAN relaxations of one site, in our DFT code, 2 runs (95 to 96 atoms): 135 to 197 s each on 8 vCPUs (AMD EPYC, AMD EPYC 9755)."]}